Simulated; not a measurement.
{"property": "formation energy and charge levels of a defect in a 2D semiconductor or insulator", "host": "monolayer WS₂ (2H) under 2% biaxial tension", "formula": "WS2", "defect": "N on a site of S", "symbol": "N_S", "series": ["Atoms on a site of S, in monolayer WS₂ under 2% biaxial tension, with what is put in changing", "N_S in monolayer WS₂, with the biaxial strain changing"], "method": "Plane-wave PAW DFT in our DFT code, on a free-standing monolayer that repeats only in its plane, with no symmetry and no vibrations. r²SCAN+rVV10 made 59 rough relaxations in a cell of 48 sites at one k-point, from different sites, remade bonds, random moves and net spins, and from the lowest neutral shapes among 120 relaxations in the learned potential PET-MAD and in another. r²SCAN+rVV10 relaxed the lowest few at each charge in the main cell of 108 sites at Γ, and HSE06, which has no dispersion here, relaxed the lowest few of those, and each charge's shape at the next. r²SCAN+rVV10 also tried HSE06's lowest. rev-vdW-DF2 relaxed only r²SCAN+rVV10's lowest, or failing that HSE06's. Each of these three functionals has its own lattice, which is strained and held. Forces were brought under 0.025 eV/Å. The charges from −2 to +2 were tried. The screened hybrid is a single point on HSE06's structure. It is r²SCAN with a share of exact exchange that follows the sheet's calculated screening, from 6% at short range to 100% at long range. Spin–orbit coupling is only in the values that name it, which are single points with any moment along the normal. Each listed charge's lowest state in the main cell was tested by our DFT code's search for lower electronic states. A charged cell is corrected to a lone defect by our own form of the dielectric-slab correction (after Komsa and others, Phys. Rev. X 4, 031044), with r²SCAN+rVV10's static polarisabilities and the far atoms' potentials.", "lab_check_and_known_error": "This kind missed its lab check for levels, sites and ionisation energies, and passed it for the type of doping. The levels were measured by tunnelling in Mo and W dichalcogenides on substrates, while these sheets are free, and are themselves uncertain by 0.1 to 0.35 eV. With spin–orbit shifts added, HSE06's one-electron levels missed 21 measured depths by 0.30 eV on average (14% of the gap, against a mark of 10%), mostly by being shallower, and ordered 87% of clearly different pairs rightly. Its charge transition levels missed 12 by 0.29 eV (15%), the screened hybrid's by 0.27 (14%), and both ordered only 55% rightly. HSE06 had the measured type of doping in 24 of 26 cases, and the site, shape or spin in 10 of 14, some of them measured on thicker crystals, and two hosts' ionisation energies missed by 3% on average. Before doubtful measurements were set aside those were 25 of 29, 10 of 15 and, for three hosts, 6%. No formation energy was checked against a measurement. In r²SCAN+rVV10, and mostly in Mo and W dichalcogenides, a cell about twice as large moved formation energies and levels by 0.02 eV on average (under 1% of the mean energy or gap), though a shallow carrier's can move by 0.2. In that functional VASP repeated 49 formation energies to 0.02 eV on average (0.7% of their mean size), and 99 levels to under 0.01 eV (0.3% of the gap). In 59 cases from across this kind, a search with three times the starts found an HSE06 state that was over 0.1 eV lower (4% of a typical gap) at 10 of 195 charges, by up to 0.85 eV, though at none in a Mo or W dichalcogenide.", "definitions": "A defect counts as named while its guests stay near their sites and no other atom leaves its own by most of a bond. Other defects of the same atoms, such as swaps, weren't searched in full. Charge transition levels are thermodynamic, between the lowest shapes and spins found at each charge, and include the weakly screened energy of charging a sheet in vacuum. Of the band gaps, only the screened hybrid's and G₀W₀'s have that energy too, so a level just beyond another method's edge (a negative depth) can be inside a free sheet's gap. The screened hybrid's depths can be a few tenths of an eV too large, as its gap is mostly wider than G₀W₀'s and lacks spin–orbit coupling. A substrate or a dielectric would narrow the gap, and make donors and acceptors shallower. A carrier spreads over the cell if its mean weight on the outer half of the atoms is over 60% of that on all. A charge that is only such a carrier isn't counted, and a method that doesn't hold a charge has no value for its levels. A defect that is positive at mid-gap acts as a donor, and one that is negative as an acceptor, while a neutral one may still be a deep trap. There two charges are given where a level lies within 0.1 eV, and a neutral defect's spread carrier counts as given up. The screening length is 2π times the in-plane polarisability. One-electron levels are Kohn–Sham eigenvalues above that method's valence band, aligned by the far atoms with no charge correction. They're among the ten bands on either side of the last filled one, less those that spread over the cell. Without spin or spin–orbit coupling each holds two electrons. HSE06's solid reservoirs have r²SCAN+rVV10's cells, which are scaled to its own minimum unless they hold layers, chains or molecules. In a limit that is rich in one of the host's elements, the monolayer sets the other's, and no further compound is considered. A method in which the monolayer is unstable against its elements has no such limits. Heights count from the bent sheet, and nearest atoms are in Å from the defect's middle, with z along the normal. Moments are Hirshfeld's. A small v is a vacancy.", "notes": ["At the charge +2, r²SCAN+rVV10 didn't hold a further hole at the defect.", "At the charge -2, r²SCAN+rVV10 didn't hold a further electron at the defect."], "host_values": {"lattice_constants_Å": {"HSE06": [3.222], "r²SCAN+rVV10": [3.233], "rev-vdW-DF2": [3.237]}, "bonds_in_HSE06_Å": {"W–S": [2.41]}, "band_gap_eV": {"HSE06": 1.87, "screened hybrid": 2.42, "r²SCAN+rVV10": 1.47, "rev-vdW-DF2": 1.45, "r²SCAN+rVV10 with spin–orbit coupling": 1.43}, "valence_band_from_the_vacuum_eV": {"HSE06": -6.02, "screened hybrid": -6.32, "r²SCAN+rVV10": -5.82, "rev-vdW-DF2": -5.87, "r²SCAN+rVV10 with spin–orbit coupling": -5.79}, "static_screening_length_in_r²SCAN+rVV10_Å": 39.2, "formation_energy_eV_per_formula_unit": {"HSE06": -2.7, "r²SCAN+rVV10": -2.51, "rev-vdW-DF2": -2.45}}, "formation_energy_when_neutral_eV": {"from N₂ gas and α-S": {"HSE06": 2.19, "r²SCAN+rVV10": 1.8, "rev-vdW-DF2": 1.72}, "on the two limits": "They are lower bounds, since a guest's own compounds with the host's elements may form first, which can raise them by several eV.", "W-rich, with N from N₂ gas": {"HSE06": 0.84, "r²SCAN+rVV10": 0.54, "rev-vdW-DF2": 0.49}, "S-rich, with N from N₂ gas": {"HSE06": 2.19, "r²SCAN+rVV10": 1.8, "rev-vdW-DF2": 1.72}}, "charge_with_the_Fermi_level_at_mid_gap": {"HSE06": "0 or -1", "screened hybrid": "0 or -1", "r²SCAN+rVV10": "0 or -1", "rev-vdW-DF2": "0 or -1"}, "charges_stable_within_the_gap": {"HSE06": [0, -1], "screened hybrid": [1, 0, -1]}, "charge_transition_levels": [{"transition": "(+1/0)", "from_the_vacuum_eV": {"HSE06": -6.11, "screened hybrid": -6.1, "r²SCAN+rVV10": -5.97, "rev-vdW-DF2": -6.0, "r²SCAN+rVV10 with spin–orbit coupling": -5.95}, "above_the_valence_band_eV": {"HSE06": -0.08, "screened hybrid": 0.22, "r²SCAN+rVV10": -0.15, "rev-vdW-DF2": -0.14, "r²SCAN+rVV10 with spin–orbit coupling": -0.16}, "below_the_conduction_band_eV": {"HSE06": 1.96, "screened hybrid": 2.2, "r²SCAN+rVV10": 1.62, "rev-vdW-DF2": 1.59, "r²SCAN+rVV10 with spin–orbit coupling": 1.58}}, {"transition": "(0/-1)", "from_the_vacuum_eV": {"HSE06": -5.08, "screened hybrid": -5.09, "r²SCAN+rVV10": -5.04, "rev-vdW-DF2": -5.09, "r²SCAN+rVV10 with spin–orbit coupling": -5.03}, "above_the_valence_band_eV": {"HSE06": 0.94, "screened hybrid": 1.23, "r²SCAN+rVV10": 0.78, "rev-vdW-DF2": 0.78, "r²SCAN+rVV10 with spin–orbit coupling": 0.76}, "below_the_conduction_band_eV": {"HSE06": 0.93, "screened hybrid": 1.19, "r²SCAN+rVV10": 0.69, "rev-vdW-DF2": 0.67, "r²SCAN+rVV10 with spin–orbit coupling": 0.66}}], "agreement_of_the_methods": "HSE06, r²SCAN+rVV10 and rev-vdW-DF2 agree on the sign of the formation energy from the elements, and span 0.47 eV, or 21% of the largest. HSE06, screened hybrid, r²SCAN+rVV10 and rev-vdW-DF2 agree on its charge at mid-gap, though a level lies close to there. From the vacuum, the 4 functionals' (+1/0) levels span 0.14 eV, or 7% of HSE06's gap. From the vacuum, the 4 functionals' (0/-1) levels span 0.05 eV, or 3% of HSE06's gap.", "states": [{"charge": 1, "method": "HSE06", "net_spin_μB": 0, "structure": "One N lies 0.63 Å inwards from a site of S, with 3 W at 1.99 Å.", "Bader_charges_e": ["N -1.27"], "one_electron_levels_in_the_gap_eV": {"HSE06": ["0.45: empty, 51% on W, 37% on S, 12% on N"], "r²SCAN+rVV10 with spin–orbit coupling": ["0.24 (×2): empty"]}, "charge_correction_eV": 0.73, "nearest_atoms": ["N 0.00 0.00 0.86", "W 0.00 -1.76 -0.08", "W 1.52 0.88 -0.08", "W -1.52 0.88 -0.08", "S 0.00 0.00 -1.78", "S -1.58 2.75 1.49", "S 1.59 -2.74 1.49", "S 3.17 -0.01 1.49", "S 1.58 2.75 1.49", "S -3.17 -0.01 1.49", "S -1.59 -2.74 1.49"]}, {"charge": 0, "method": "HSE06", "net_spin_μB": 1, "structure": "One N lies 0.59 Å inwards from a site of S, with 3 W at 2.01 Å.", "largest_moments_μB": ["N 0.27", "W 0.06", "W 0.06", "W 0.05", "W 0.05", "W 0.05", "W 0.05"], "Bader_charges_e": ["N -1.26"], "one_electron_levels_in_the_gap_eV": {"HSE06": ["0.15: up, filled, 56% on W, 38% on S, 6% on N", "0.75: down, empty, 46% on W, 36% on S, 19% on N"], "r²SCAN+rVV10 with spin–orbit coupling": ["0.17: filled", "0.41: empty"]}, "nearest_atoms": ["N 0.00 0.00 0.89", "W 1.53 0.88 -0.08", "W 0.00 -1.76 -0.08", "W -1.53 0.88 -0.08", "S 0.00 0.00 -1.76", "S -1.58 2.74 1.49", "S 1.58 -2.74 1.49", "S -3.16 0.00 1.49", "S 3.16 0.00 1.49", "S 1.58 2.74 1.49", "S -1.58 -2.74 1.49"]}, {"charge": -1, "method": "HSE06", "net_spin_μB": 0, "structure": "One N lies 0.54 Å inwards from a site of S, with 3 W at 2.02 Å.", "Bader_charges_e": ["N -1.31"], "one_electron_levels_in_the_gap_eV": {"HSE06": ["0.41: filled, 50% on W, 36% on S, 14% on N"], "r²SCAN+rVV10 with spin–orbit coupling": ["0.39 (×2): filled"]}, "charge_correction_eV": 0.77, "nearest_atoms": ["N 0.00 0.00 0.94", "W 1.51 0.87 -0.08", "W 0.00 -1.74 -0.08", "W -1.51 0.87 -0.08", "S 0.00 0.00 -1.77", "S -1.58 2.72 1.49", "S 1.57 -2.73 1.49", "S 3.15 0.01 1.49", "S -3.15 0.01 1.49", "S -1.57 -2.73 1.49", "S 1.58 2.72 1.49"]}], "run_times": ["r²SCAN+rVV10 single point in our DFT code (48 atoms): 14 s on 4 vCPUs (AMD EPYC).", "r²SCAN+rVV10 rough relaxations of the search, up to eight in turn, in our DFT code, 14 runs (48 atoms): 29 to 3,672 s each on 4 vCPUs (AMD EPYC, Intel Xeon).", "relaxations with a learned potential, and not DFT (48 atoms): 2 s on one shared H100.", "relaxations with the learned potential PET-MAD, and not DFT (48 atoms): 85 s on 16 vCPUs (AMD EPYC).", "r²SCAN+rVV10 single point in our DFT code, 5 runs (108 atoms): 38 to 165 s each on 16 vCPUs (AMD EPYC, Intel Xeon).", "r²SCAN+rVV10 relaxation in our DFT code, 5 runs (108 atoms): 46 to 700 s each on 16 vCPUs (AMD EPYC, Intel Xeon).", "HSE06 single point in our DFT code (108 atoms): 10 s on one H200.", "HSE06 relaxation in our DFT code, 3 runs (108 atoms): 146 to 292 s each on 16 vCPUs (AMD EPYC).", "HSE06 search for a lower electronic state in our DFT code, 3 runs (108 atoms): 36 to 63 s each on one H100.", "r²SCAN+rVV10 search for a lower electronic state in our DFT code, 3 runs (108 atoms): 189 to 1,028 s each on 16 vCPUs (AMD EPYC, Intel Xeon).", "screened hybrid single point in our DFT code (108 atoms): 886 s on 16 vCPUs (AMD EPYC 9755).", "screened hybrid single point with a search for a lower electronic state in our DFT code, 3 runs (108 atoms): 44 to 99 s each on one H100.", "rev-vdW-DF2 single point in our DFT code (108 atoms): 44 s on 16 vCPUs (Intel Xeon).", "rev-vdW-DF2 relaxation with a search for a lower electronic state in our DFT code, 3 runs (108 atoms): 60 to 272 s each on 16 vCPUs (AMD EPYC, Intel Xeon).", "r²SCAN+rVV10 spin–orbit single point in our DFT code (108 atoms): 17 s on one H100.", "r²SCAN+rVV10 spin–orbit single point with a search for a lower electronic state in our DFT code, 3 runs (108 atoms): 21 to 32 s each on one H100."]}